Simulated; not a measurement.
{"formula": "NiGeO3", "space_group": "R-3", "property": "magnetic ground state among collinear orders", "method": {"name": "r²SCAN+U (U = 2.4 eV on Ni)", "program": "dft", "known_error": "On oxides and halides with a U in our tests, it told rightly whether a magnet has a net moment or is an antiferromagnet in 158 of 184, missed measured ordered moments by 0.3 μB on average, and gave an order to 10 of 11 that really have none."}, "notes": ["The moments are spins alone, and a site's is that within a sphere whose radius is about 0.4 of its atom's shortest bond.", "In our tests on oxides of divalent Mn or Ni, the gap in r²SCAN with a U was mostly too narrow, by up to 1.8 eV."], "caution": "Some of these results are doubtful; see the notes after them.", "structure": {"cell": {"a": 4.929, "c": 13.74}, "sites": [["Ni", "6c", 0, 0, 0.1448], ["Ge", "6c", 0, 0, 0.3468], ["O", "18f", 0.0185, 0.3735, 0.9231]], "relaxed_in": "r²SCAN+U (U = 2.4 eV on Ni)", "starting_structure": "a calculated one from the Alexandria database"}, "values": {"magnetic_order": "antiferromagnetic", "kind_of_order_is_decided_in_this_method": true, "net_moment_μB_per_formula_unit": 0.0, "site_moments_μB": {"Ni": [1.7, -1.7], "O": [0.07, -0.07]}, "list_of_orders": [{"order": "the ground state's order (spins opposed in none of the Ni–Ni pairs at 2.91 Å and all at 3.98 Å)", "energy_meV_per_magnetic_atom": -2.6}, {"order": "spins opposed in 1/3 of the Ni–Ni pairs at 2.91 Å and all at 3.98 Å", "energy_meV_per_magnetic_atom": -0.6}, {"order": "spins opposed in 1/3 of the Ni–Ni pairs at 2.91 Å and none at 3.98 Å", "energy_meV_per_magnetic_atom": 0.0}, {"order": "parallel spins", "energy_meV_per_magnetic_atom": 0}, {"order": "spins opposed in all of the Ni–Ni pairs at 2.91 Å and none at 3.98 Å", "energy_meV_per_magnetic_atom": 2.1}]}, "ground_state": {"method": "r²SCAN+U", "program": "dft", "energy_above_hull_meV_per_atom": 25}, "notes_on_the_results": {"notes": ["By their coarse meshes of k-points, the list's energies can be several meV off.", "Spins are parallel out to 2.91 Å, and opposed in all of the Ni–Ni pairs at 3.98 Å and in none at 4.93 Å. The spins form alternating (001) layers, 4.6 Å apart.", "This is the lowest state found from nine collinear starts. The list's distances and energies, per Ni, are from rougher runs with fewer k-points, on the structure relaxed from parallel spins. With the full k-points, and relaxed only where that promised a gain, this state lies 2.6 meV per Ni below parallel spins. The list leaves out further states, from +1.9 up."]}}